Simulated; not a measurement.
{"formula": "HgCdSe2", "space_group": "P3m1", "property": "Pockels effect", "method": {"name": "r²SCAN perturbation theory for χ⁽²⁾, the Raman tensors and the Born charges, and r²SCAN+rVV10 finite displacements for the vibrations at Γ, in a clamped cell at 0 K and at low optical frequency", "program": "The DFT code, with our own scripts for combining those by Veithen, Gonze and Ghosez's formula", "known_error": "The error of these figures isn't known, since our tests against measurement counted no such run."}, "notes": ["A direction in square brackets is a lattice vector's."], "caution": "Some of these results are doubtful; see the notes after them.", "structure": {"cell": {"a": 4.332, "c": 7.069}, "sites": [["Hg", "1a", 0, 0, 0], ["Cd", "1b", "1/3", "2/3", 0.4972], ["Se", "1a", 0, 0, 0.3769], ["Se", "1b", "1/3", "2/3", 0.8725]], "relaxed_in": "r²SCAN+rVV10", "starting_structure": "a calculated one from the Open Quantum Materials Database"}, "values": {"largest_r_pm_per_V": null, "largest_n3r_pm_per_V": null, "largest_n3r_over_the_permittivity_along_the_field_pm_per_V": null}, "ground_state": {"method": "r²SCAN+rVV10", "program": "dft", "energy_above_hull_meV_per_atom": 18, "magnetic_order": "none"}, "notes_on_the_results": {"notes": ["This run failed a check, so its figures are only in these notes, as calculated, and aren't given as values. In r²SCAN+rVV10 the gap is only 0.10 eV, under our limit of 0.3 eV, below which a response of third order may be far off. In r²SCAN+rVV10 the least direct gap is only 0.10 eV, under our limit of 0.7 eV, below which a response of third order depends strongly on the gap, and may not be converged. In r²SCAN+rVV10 the gap is only 0.10 eV, just under our limit of 0.1 eV, below which the response to a field may not be converged.", "The electrons' response keeps r²SCAN's own gap, which is about 0.1 eV on its k-mesh, though a mesh can miss the band edges. The cell is clamped, as above its acoustic resonances, so the part that a piezoelectric strain adds is left out.", "r in pm/V, with its electrons' and its ions' parts in brackets, and x along a and z along c: r₅₁ = −56.1 (−53.9, −2.24), r₃₃ = −52.5 (−48.1, −4.38), r₁₃ = −47.4 (−45.9, −1.45), r₂₂ = −3.76 (−6.36, +2.60), and symmetry gives the rest.", "The largest coefficient for any polarisation of the light and direction of the field is 76.5 pm/V, for light polarised along [1 −1 1] and a field at θ = 49° from z and φ = −30° from x. The clamped permittivity along that field is 16.5.", "Of that coefficient, taken as positive, the electrons give +74.0 pm/V and the ions +2.49. The ions' largest parts come from the vibrations at 147 cm⁻¹ (+2.49 pm/V, with its kinetic energy 60% on Se and 35% on Cd), 134 cm⁻¹ (+0.70 pm/V, with 76% on Se and 22% on Hg) and 99 cm⁻¹ (−0.58 pm/V, with 51% on Hg, 32% on Cd and 17% on Se).", "The electrons' refractive index n at low frequency is 3.312 for light polarised across c and 3.058 along it. A field E changes the refractive index n by −n³rE/2.", "The product n³r reaches 2485 pm/V, for about the same light and field as r.", "The ratio of n³r to the clamped permittivity along the field reaches 153 pm/V, for light polarised at θ = 52° from z and φ = −29° from x, and a field at θ = 40° from z and φ = −29° from x. There n is 3.206, the clamped permittivity is 16.1, and r is 74.4 pm/V, of which the electrons give +72.0 pm/V and the ions +2.36. The ions' largest parts come from the vibrations at 147 cm⁻¹ (+2.83 pm/V, with its kinetic energy 60% on Se and 35% on Cd) and 99 cm⁻¹ (−0.74 pm/V, with 51% on Hg, 32% on Cd and 17% on Se).", "Spin–orbit coupling, which this response leaves out, closes the crystal's calculated gap, and if it closes the real one these values don't hold.", "The remaining notes are on the crystal's structure and ground state.", "In r²SCAN+rVV10, a gap as narrow as this crystal's is often half the real one, or less."]}, "run_times": {"this_property": ["r²SCAN DFPT Raman tensors and χ⁽²⁾ with their ground state (4 atoms, 144 k-points, 847-point k-mesh for the density and further k-points of its own for the field's response): 6.8 min on 16 vCPUs (AMD EPYC).", "r²SCAN+rVV10 finite-difference Γ-point phonons with their ground state (4 atoms, 450 k-points): 30 s on 16 vCPUs (AMD EPYC).", "r²SCAN DFPT permittivity and Born charges with their ground state (4 atoms, 450 k-points, 2,187-point k-mesh for the density and further k-points of its own for the field's response): 36 s on 16 vCPUs (AMD EPYC).", "Together these used 2.1 vCPU-hours."]}}